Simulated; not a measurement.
{"formula": "Cm2PoO2", "space_group": "I4/mmm", "property": "refractive index and optical absorption", "method": {"name": "r²SCAN by independent particles, moved to HSE06's gap, without excitons, local fields, phonons or spin–orbit coupling", "program": "dft", "known_error": "In our test on PbTe, whose gap spin–orbit coupling nearly closes, this method falsely made it a solar cell of 28% efficiency."}, "notes": ["Spin–orbit coupling, which is left out, may change the gap and this spectrum.", "The onsets share the error of HSE06's gap. We have no test on such magnets, and in our tests on four magnetic dioxides of actinides HSE06 missed the measured gap by 0.3 eV on average.", "The remaining notes are on the crystal's structure and ground state.", "Rough estimates, from structures that learned potentials relaxed, put some other structures of this formula higher, and DFT didn't calculate them.", "Nearly all the compounds of Cm and Po from which the hull is built are copies of like elements' compounds, so a missing competing phase is likelier than usual.", "The ground state's two gaps alone don't show whether spin–orbit coupling has inverted the bands.", "Without spin–orbit coupling, the gap in r²SCAN of a compound of Pb, Bi or Po can be far wider than the real one, as it is in PbTe and Bi₂Te₃.", "With spin–orbit coupling a gap in r²SCAN is usually too narrow, unless the bands are inverted, so it needn't be nearer the real one than the gap without.", "r²SCAN can choose the wrong magnetic order, or give one to a crystal that really has none."], "caution": "Some of these results are doubtful; see the notes after them.", "structure": {"cell": {"a": 4.045, "c": 12.941}, "sites": [["Cm", "4e", 0, 0, 0.3388], ["Po", "2a", 0, 0, 0], ["O", "4d", 0, 0.5, 0.25]], "relaxed_in": "r²SCAN", "starting_structure": "a guess, made by putting other elements into another crystal's structure, with its cell estimated from like compounds, by learned potentials and a fit to DFT's volumes"}, "values": {"refractive_index_at_long_wavelengths": 2.83, "electronic_permittivity": 8.03, "refractive_index_at_589_nm": 3.25, "refractive_index_at_589_nm_by_polarisation": {"across c": 3.43, "along c": 2.87}, "birefringence_at_long_wavelengths": 0.292, "birefringence_at_589_nm": 0.56, "abbe_number": null, "onset_of_direct_absorption_at_1_per_μm_eV": 1.88, "onset_above_band_gap_eV": 0.51, "onset_of_direct_absorption_at_10_per_μm_eV": 2.49, "direct_absorption_at_589_nm_per_μm": 4.9, "efficiency_of_an_ideal_solar_cell_0.5_μm_thick_by_direct_absorption_percent": 16.8}, "ground_state": {"method": "r²SCAN", "program": "dft", "energy_above_hull_meV_per_atom": 0, "magnetic_order": "antiferromagnetic"}, "notes_on_the_results": {"notes": ["Spin–orbit coupling takes much of r²SCAN's gap, so this spectrum, which lacks it, may be far from the real one.", "Every transition is moved up by 0.21 eV, which makes the least direct gap 1.86 eV, as in HSE06. The band gap in HSE06 is 1.37 eV, and without phonons nothing is absorbed between the two.", "The transition across r²SCAN's least direct gap is allowed: its Kane energy 2|p|²/m is 5.87 eV, as a mean over polarisations (8.8 across c and 0.00 along c). That is summed over the 2 transitions within about 0.03 eV of the lowest. Another strong transition lies only 0.14 eV higher, and isn't counted.", "Some polarisation reaches 1 per μm at 1.87 eV, and at 2.48 eV all of them do, a spread of 0.61 eV. By axis, it is first reached at 1.87 eV across c and 2.48 eV along c.", "Up to 9 eV, the mean ε₂, smoothed by 0.1 eV, has peaks of 8.4 at 3.9 eV and 11 at 5.5 eV.", "Light of 589 nm lies above the direct gap, so the index there is the real part of a complex one, which we haven't tested and which can change fast with the wavelength. The mean index rises by 0.2412 from 656 to 486 nm, for an Abbe number of 9.3, which doesn't count, since the crystal absorbs at or near those wavelengths.", "Sunlight (AM1.5G) offers 33.9 mA/cm² above the band gap of 1.37 eV, of which a film 500 nm thick on a mirror, with no reflection at its front, absorbs 17.3 by direct transitions. With only the radiative loss of a perfect absorber with that gap, a film's efficiency would be 16.8%. With so indirect a gap a real film also absorbs with a phonon's help, as silicon does, and could be far more efficient.", "In a magnet one shift for all transitions is crude, and those within an ion's own shell, which colour many such crystals, are missing. With Cm and Po, spin–orbit coupling could lower the edge by anything from almost nothing to about 1.2 eV, and no value from this spectrum is corrected for that. If p, d or f levels of Cm and Po form a band edge, spin–orbit coupling mixes them, which can shrink the spread between polarisations. r²SCAN misplaces the f levels of Cm, so the transitions from or to them are unreliable.", "The remaining notes are on the crystal's structure and ground state.", "In rougher runs, whose k-points may differ, another magnetic order lies only 2.8 meV per Cm above the one that is given, and has a gap in r²SCAN that is about 0.4 eV wider."]}, "run_times": {"this_property": ["HSE06 single point with band energies (10 atoms, 36 k-points, bands at 3 k-points, spin-polarised): 1.8 min on 16 vCPUs (Intel Xeon).", "PBEsol+U single point (10 atoms, 16 k-points, spin-polarised): 9 s on 4 vCPUs (Intel Xeon).", "HSE06 single point (10 atoms, 36 k-points, spin-polarised): 38 s on 16 vCPUs (AMD EPYC).", "r²SCAN single point with independent-particle optics, 2 runs (10 atoms, 243 k-points, spin-polarised): 57 s (1 k-point for the optics, 65 empty bands) and 13 min (89 empty bands, k·p interpolation between the k-points) on 4 vCPUs (Intel Xeon).", "Together these used 96 vCPU-minutes."]}}